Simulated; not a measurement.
{"material": "amorphous SiO₂/largely crystalline HfO₂ with an oxide layer of 50% Dy and 50% Po", "family": "dipole layers between amorphous silica and largely crystalline hafnia", "design": {"dopant": "Dy", "codopant": "Po", "share": 50}, "added_cations_1e14_per_cm2": {"Dy": 3.63, "Po": 3.63}, "method": "Learned potentials made this structure. NEP89 quenched the two films, and PET-MAD relaxed them, and then, with every mass set to 25 u, melted the middle of the stack at 5000 K, held it at 3200 K for 4.5 ps, cooled it to 1400 K in 9 ps and then to 100 K, and relaxed it. r²SCAN in our DFT code at 500 eV (PAW, Γ point, dipole correction) then relaxed it for up to 12 steps, towards 0.12 eV/Å. Atoms tagged 0 stayed where the potentials put them, and those tagged 2 moved as one body. The undoped stacks' and crystalline oxides' values were calculated beforehand in our DFT code, with the same PAW files. A threshold shift is the vacuum step of a blank, which is the same stack with a layer of HfO₂, less this stack's. The learned potential is poor for open 4f shells, so it melted Y in place of Dy, and only the DFT relaxation tells the two apart. There Dy is trivalent, with its 4f electrons held in the core, so their levels are left out of the gap.", "check_against_measurements": "This method missed its check: for six elements, differences between mean shifts were 0.32 V off, where 0.25 was allowed and predicting no change gives 0.44. That supports a large change's direction, and not its size. The other quantities are unchecked. Measured with Dy alone, in other stacks: about −0.25 V from a 1 nm cap, of which an unknown share reached the interface (Van Elshocht et al., Journal of Vacuum Science and Technology B 27, 209, 2009). No measured shift was compared for Po.", "limits": "There is no silicon channel, gate metal or fixed charge, and the layer was put at the interface by hand. The potentials have no explicit long-range electrostatics. PET-MAD's energies favour large dipoles more than r²SCAN's do, so it probably exaggerates differences between layers. The slab's free faces can set its gap. The melt's height is fixed by an assumed volume for each oxide, which the added thickness mostly repeats.", "note": "This is one small glass. Its step scatters from glass to glass by 0.6 to 1.2 V, depending on the layer, so only the mean of many is a prediction. A state's shares are as our DFT code divides it among the atoms, and another division would give other shares.", "caution": "Some of these results are doubtful; see the notes after them.", "zero_of_the_shifts": "The blank only adds HfO₂ to HfO₂, which should shift nothing, yet its vacuum step lies 0.26 ± 0.05 V from that of the stack with no layer, for an unknown cause. So the zero of these shifts is unsure by about that much, and those from the blank were mostly more negative than the measured ones.", "threshold_shift_of_all_cells_V": {"mean": -0.681, "standard_error": 0.073, "cells": 126, "mean_from_the_stack_with_no_layer": -0.402}, "r2SCAN": {"vacuum_step_hafnia_less_silica_eV": -0.67, "slab_gap_eV": 3.458, "highest_filled_state_shares": {"O": 0.95, "Si": 0.0, "Hf": 0.05, "Dy": 0.0, "Po": 0.0}, "lowest_empty_state_shares": {"O": 0.49, "Si": 0.02, "Hf": 0.06, "Dy": 0.02, "Po": 0.41}, "threshold_shift_V": -0.305, "largest_force_left_eV_per_angstrom": 0.109, "dopants": {"Dy": {"effective_coordination_number": 5.27, "oxygen_bond_angstrom": 2.255, "share_of_its_oxygens_on_Si": 0.58, "share_of_its_oxygens_on_Hf": 0.42}, "Po": {"effective_coordination_number": 4.02, "oxygen_bond_angstrom": 2.123, "share_of_its_oxygens_on_Si": 0.29, "share_of_its_oxygens_on_Hf": 0.59}}, "Si_O_Si_bridges": 41, "oxygens_on_one_Si": 14, "O_O_bonds": 0}, "structure_from_the_learned_potentials": {"cell_angstrom": [10.5, 10.5, 29.0], "elements": "O O O O O O Si O Si Si Si O O O O O Si Si Si O O O O O O Si Si Si O O O Si O O O O Si O O O O Si O O O O Si Si O O Si Si O O Si O O O O O Si Si Si Si O O O Si O O O Si O O Hf O O Hf O Hf O O O Hf O Hf O O O O Hf O Hf Hf Hf Hf O O O O O O Hf O O O Hf O Hf O O O O Hf O O Hf Hf O O O Hf O O Hf O Hf O O O Hf Hf O O O Hf Hf O O O O Hf O O O O Dy O Dy Dy Po Po O O O O O O O O Po Dy O Po O O", "tags": "1011100110110100010100100110001000010111100100001000111100111110010101012111221222212211122121112112112221111211222212122112211221112212211122211111111111111111111111", "positions_angstrom": [[7.84, 2.471, 9.864], [5.072, 6.774, 6.333], [5.725, 5.782, 9.671], [9.913, 2.559, 11.398], [9.908, 6.122, 12.186], [7.881, 7.636, 5.996], [1.552, 8.604, 6.339], [6.574, 8.201, 10.64], [4.196, 5.239, 9.706], [4.148, 9.952, 6.171], [0.935, 9.733, 13.252], [3.476, 6.112, 10.923], [2.979, 3.093, 6.241], [4.552, 1.906, 12.356], [3.766, 5.393, 8.063], [9.77, 1.144, 8.428], [4.413, 2.364, 6.472], [7.74, 9.336, 10.823], [8.202, 1.289, 8.832], [4.058, 3.686, 10.254], [1.189, 4.68, 7.822], [5.832, 3.13, 6.164], [2.368, 10.022, 13.949], [2.469, 7.542, 7.203], [9.342, 5.638, 5.275], [9.121, 5.542, 10.921], [7.801, 1.592, 16.71], [9.357, 4.074, 5.722], [6.7, 7.83, 8.188], [0.802, 9.751, 7.202], [0.715, 7.043, 9.73], [0.252, 5.694, 8.683], [4.373, 0.968, 5.624], [9.897, 6.681, 7.683], [2.63, 5.498, 5.74], [8.233, 6.448, 9.908], [3.447, 0.871, 8.625], [7.629, 2.242, 12.636], [0.778, 9.784, 9.715], [8.034, 4.485, 11.506], [7.65, 8.201, 16.253], [7.42, 2.819, 6.444], [1.883, 1.278, 8.442], [4.492, 8.003, 12.709], [0.444, 3.66, 5.634], [4.423, 2.023, 8.06], [1.805, 4.212, 6.366], [0.62, 0.262, 8.442], [9.245, 8.699, 10.817], [3.784, 10.035, 7.764], [9.432, 7.019, 6.143], [6.34, 7.835, 6.61], [7.357, 9.868, 12.28], [10.069, 4.773, 9.806], [6.772, 7.004, 9.577], [5.214, 5.544, 12.863], [8.34, 2.939, 5.036], [7.462, 1.465, 7.377], [6.572, 9.048, 18.899], [3.755, 0.939, 10.215], [3.617, 2.335, 11.081], [0.691, 2.355, 12.384], [3.882, 6.513, 12.492], [3.541, 6.37, 6.788], [8.438, 3.956, 7.12], [7.7, 10.425, 9.59], [2.795, 9.296, 5.466], [8.329, 2.915, 11.353], [5.598, 9.187, 6.046], [0.365, 0.772, 12.834], [0.24, 7.899, 5.599], [0.334, 8.442, 10.529], [7.879, 3.078, 21.946], [3.752, 4.77, 20.267], [2.795, 3.126, 16.338], [2.768, 6.171, 13.648], [7.879, 10.079, 21.947], [4.04, 1.324, 22.443], [9.828, 7.018, 18.307], [1.375, 6.573, 23.538], [7.923, 1.326, 23.903], [10.407, 6.575, 22.144], [10.406, 3.075, 22.146], [8.067, 3.012, 19.683], [2.67, 4.824, 23.914], [1.376, 3.073, 23.539], [1.433, 9.832, 18.33], [4.1, 10.349, 18.149], [9.294, 1.394, 20.231], [7.922, 4.826, 23.901], [6.63, 3.073, 23.533], [3.739, 8.354, 20.271], [9.293, 4.824, 22.431], [2.53, 3.143, 19.822], [4.195, 6.6, 19.42], [7.987, 10.06, 19.786], [0.229, 1.324, 23.959], [1.682, 4.857, 15.996], [7.316, 5.134, 14.838], [5.483, 1.323, 23.964], [3.613, 2.723, 18.153], [6.562, 0.656, 17.264], [1.376, 10.073, 23.539], [0.228, 4.825, 23.96], [2.629, 6.577, 21.957], [4.248, 4.6, 16.308], [0.648, 5.537, 17.658], [2.006, 7.918, 16.036], [5.86, 8.951, 17.008], [10.405, 10.074, 22.148], [8.849, 8.298, 20.378], [3.953, 1.37, 20.315], [5.154, 10.074, 22.151], [6.629, 6.573, 23.532], [2.67, 1.327, 23.916], [5.482, 8.323, 23.964], [5.263, 1.508, 18.693], [9.293, 1.324, 22.431], [8.989, 4.773, 20.377], [2.628, 3.078, 21.956], [7.88, 6.578, 21.946], [3.38, 6.499, 16.116], [1.482, 1.354, 19.861], [2.67, 8.326, 23.913], [4.042, 8.324, 22.442], [6.768, 1.301, 19.981], [8.18, 6.491, 19.697], [5.482, 4.824, 23.964], [7.922, 8.325, 23.901], [6.229, 6.232, 19.356], [2.799, 10.154, 19.741], [0.163, 1.045, 18.362], [0.228, 8.323, 23.961], [5.154, 3.074, 22.151], [2.477, 6.184, 18.162], [6.63, 10.073, 23.533], [9.293, 8.324, 22.431], [10.114, 6.356, 15.838], [6.298, 3.325, 18.597], [8.796, 2.19, 17.888], [5.154, 6.573, 22.15], [4.04, 4.823, 22.443], [2.628, 10.08, 21.957], [0.995, 3.844, 18.696], [7.013, 2.923, 16.055], [1.41, 1.568, 16.783], [4.555, 10.062, 13.434], [3.882, 2.138, 15.039], [0.628, 5.57, 13.916], [2.575, 10.01, 16.299], [6.589, 6.724, 13.866], [6.624, 4.795, 17.001], [2.074, 2.457, 11.542], [1.104, 8.701, 11.974], [4.539, 7.477, 17.6], [6.242, 0.844, 14.274], [8.383, 4.863, 18.076], [5.307, 7.076, 15.371], [10.195, 9.27, 14.194], [9.284, 10.059, 18.243], [5.692, 2.728, 13.988], [8.568, 0.445, 13.648], [4.609, 9.641, 15.578], [9.708, 8.289, 16.544], [8.749, 0.831, 15.71], [0.683, 3.418, 13.577]]}, "structure_after_r2SCAN": {"cell_angstrom": [10.5, 10.5, 29.0], "elements": "O O O O O O Si O Si Si Si O O O O O Si Si Si O O O O O O Si Si Si O O O Si O O O O Si O O O O Si O O O O Si Si O O Si Si O O Si O O O O O Si Si Si Si O O O Si O O O Si O O Hf O O Hf O Hf O O O Hf O Hf O O O O Hf O Hf Hf Hf Hf O O O O O O Hf O O O Hf O Hf O O O O Hf O O Hf Hf O O O Hf O O Hf O Hf O O O Hf Hf O O O Hf Hf O O O O Hf O O O O Dy O Dy Dy Po Po O O O O O O O O Po Dy O Po O O", "tags": "1011100110110100010100100110001000010111100100001000111100111110010101012111221222212211122121112112112221111211222212122112211221112212211122211111111111111111111111", "positions_angstrom": [[7.884, 2.484, 9.847], [5.072, 6.774, 6.333], [5.784, 5.709, 9.598], [10.082, 2.579, 11.225], [9.912, 6.185, 12.131], [7.881, 7.636, 5.996], [1.552, 8.604, 6.339], [6.582, 8.135, 10.601], [4.247, 5.191, 9.655], [4.148, 9.952, 6.171], [1.097, 9.738, 13.103], [3.517, 6.078, 10.831], [2.979, 3.093, 6.241], [4.791, 1.894, 12.208], [3.766, 5.393, 8.063], [9.77, 1.144, 8.428], [4.413, 2.364, 6.472], [7.693, 9.314, 10.787], [8.202, 1.289, 8.832], [4.132, 3.642, 10.182], [1.189, 4.68, 7.822], [5.832, 3.13, 6.164], [2.555, 10.071, 13.687], [2.469, 7.542, 7.203], [9.342, 5.638, 5.275], [9.148, 5.535, 10.897], [7.992, 1.58, 16.465], [9.357, 4.074, 5.722], [6.7, 7.83, 8.188], [0.802, 9.751, 7.202], [0.693, 7.041, 9.706], [0.252, 5.694, 8.683], [4.373, 0.968, 5.624], [9.897, 6.681, 7.683], [2.63, 5.498, 5.74], [8.261, 6.427, 9.879], [3.447, 0.871, 8.625], [7.893, 2.15, 12.579], [0.724, 9.779, 9.705], [8.122, 4.444, 11.514], [7.909, 8.281, 15.743], [7.42, 2.819, 6.444], [1.883, 1.278, 8.442], [4.57, 8.01, 12.507], [0.444, 3.66, 5.634], [4.423, 2.023, 8.06], [1.805, 4.212, 6.366], [0.62, 0.262, 8.442], [9.225, 8.734, 10.893], [3.784, 10.035, 7.764], [9.432, 7.019, 6.143], [6.34, 7.835, 6.61], [7.195, 9.83, 12.223], [10.09, 4.759, 9.794], [6.794, 6.951, 9.534], [5.362, 5.548, 12.67], [8.34, 2.939, 5.036], [7.462, 1.465, 7.377], [6.891, 8.767, 18.459], [3.799, 0.873, 10.196], [3.75, 2.297, 11.035], [0.794, 2.322, 12.277], [4.024, 6.511, 12.356], [3.541, 6.37, 6.788], [8.438, 3.956, 7.12], [7.691, 10.416, 9.574], [2.795, 9.296, 5.466], [8.493, 2.889, 11.3], [5.598, 9.187, 6.046], [0.44, 0.729, 12.658], [0.24, 7.899, 5.599], [0.308, 8.428, 10.51], [8.024, 2.957, 21.592], [3.9, 4.654, 19.924], [2.93, 3.101, 16.041], [2.939, 6.152, 13.528], [8.024, 9.958, 21.593], [4.186, 1.204, 22.089], [10.13, 7.038, 18.053], [1.52, 6.453, 23.184], [8.068, 1.206, 23.55], [10.552, 6.455, 21.791], [10.551, 2.954, 21.793], [8.162, 2.814, 19.488], [2.815, 4.703, 23.561], [1.521, 2.953, 23.185], [1.598, 9.782, 17.958], [4.298, 10.26, 17.827], [9.431, 1.245, 19.915], [8.068, 4.705, 23.548], [6.775, 2.952, 23.179], [3.896, 8.269, 19.917], [9.438, 4.704, 22.077], [2.678, 3.053, 19.487], [4.304, 6.502, 19.091], [8.159, 9.913, 19.427], [0.374, 1.203, 23.605], [1.824, 4.826, 15.707], [7.434, 5.071, 14.621], [5.628, 1.202, 23.61], [3.791, 2.673, 17.813], [6.8, 0.578, 17.01], [1.521, 9.952, 23.185], [0.374, 4.704, 23.607], [2.774, 6.457, 21.603], [4.398, 4.575, 15.928], [0.761, 5.486, 17.358], [2.162, 7.912, 15.748], [6.065, 8.801, 16.61], [10.55, 9.953, 21.794], [9.024, 8.193, 20.035], [4.097, 1.277, 19.958], [5.299, 9.953, 21.798], [6.774, 6.452, 23.178], [2.815, 1.206, 23.562], [5.627, 8.202, 23.61], [5.415, 1.434, 18.356], [9.438, 1.204, 22.077], [9.058, 4.649, 19.966], [2.773, 2.958, 21.602], [8.025, 6.457, 21.592], [3.518, 6.468, 15.798], [1.635, 1.268, 19.504], [2.816, 8.206, 23.559], [4.187, 8.203, 22.088], [6.876, 1.117, 19.674], [8.304, 6.42, 19.3], [5.628, 4.703, 23.61], [8.067, 8.205, 23.547], [6.339, 6.07, 18.978], [2.954, 10.056, 19.391], [0.333, 1.018, 18.009], [0.373, 8.202, 23.607], [5.299, 2.953, 21.798], [2.628, 6.099, 17.841], [6.775, 9.952, 23.179], [9.438, 8.203, 22.077], [10.287, 6.358, 15.55], [6.501, 3.248, 18.34], [8.968, 2.23, 17.635], [5.299, 6.452, 21.796], [4.186, 4.703, 22.089], [2.773, 9.959, 21.603], [1.157, 3.751, 18.351], [7.15, 2.875, 15.825], [1.594, 1.521, 16.442], [4.817, 10.061, 13.147], [4.09, 2.063, 14.839], [0.777, 5.552, 13.742], [2.788, 9.995, 15.985], [6.806, 6.65, 13.626], [6.723, 4.779, 16.771], [2.229, 2.43, 11.539], [1.172, 8.634, 11.888], [4.694, 7.394, 17.288], [6.448, 0.81, 14.183], [8.543, 5.187, 17.53], [5.562, 7.069, 15.134], [10.399, 9.262, 14.098], [9.467, 10.022, 17.893], [5.903, 2.67, 13.892], [8.669, 0.289, 13.519], [4.804, 9.577, 15.257], [9.956, 8.284, 16.276], [9.021, 0.896, 15.485], [0.767, 3.389, 13.462]]}, "notes_on_the_results": {"known_limit": "Where our DFT code holds a lanthanide's 4f shell in the core, it uses pslibrary's PAW files with an added f projector. That projector was set by agreement with VASP, so a repeat in VASP isn't wholly independent. "}, "run_times": ["melt and quench of 2 cells with the learned potential PET-MAD, 64 runs (166 atoms): 2,064 to 7,037 s each on 4 vCPUs (AMD EPYC, Intel Xeon).", "r²SCAN relaxation in our DFT code, 128 runs (166 atoms): 518 to 2,985 s each on 16 vCPUs (AMD EPYC, Intel Xeon).", "HSE06 single point in our DFT code, 4 runs (166 atoms): 875 to 1,582 s each on 16 vCPUs (AMD EPYC, Intel Xeon)."]}